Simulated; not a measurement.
{"formula": "ZnAl2Se4", "space_group": "I-4", "property": "surface energy and band edges", "of": {"face": "(1 1 0)", "terminations": ["ZnAlSe2, with AlSe2 at 1.97 Å beneath it as cut", "AlSe2, with ZnAlSe2 at 1.97 Å beneath it as cut"]}, "method": {"name": "r²SCAN on a slab", "program": "dft"}, "notes": ["The cut breaks 4.7 Al–Se (2.40 Å) and 2.3 Zn–Se (2.47 Å) bonds per nm², for the two new faces together.", "The slab's two sides differ, so its energy and stress are their means, and any pair of numbers is in the order of the terminations.", "The slab is bare and stoichiometric. A learned potential (PET-OMat) chose its cut.", "The remaining notes are on the crystal's structure and ground state.", "The gap in r²SCAN is typically 20 to 30% too narrow, by our tests."], "caution": "Some of these results are doubtful; see the notes after them.", "structure": {"cell": {"a": 5.571, "c": 10.909}, "sites": [["Zn", "2a", 0, 0, 0], ["Al", "2b", 0, 0, 0.5], ["Al", "2c", 0, 0.5, 0.25], ["Se", "8g", 0.2385, 0.2511, 0.6313]], "relaxed_in": "r²SCAN", "starting_structure": "a measured one from the Crystallography Open Database", "slab": {"atoms": 42, "thickness_A": 23.6, "surface_cell": {"a": 6.73, "b": 6.73, "gamma": 108.3}}}, "values": {"mean_surface_energy_J_per_m2": null, "ionisation_energy_eV": null, "electron_affinity_eV": null}, "ground_state": {"method": "r²SCAN", "program": "dft", "energy_above_hull_meV_per_atom": 0, "magnetic_order": "none"}, "notes_on_the_results": {"notes": ["As cut, the slab has an electric field inside, from a polar cut or from charge that passes between its sides, and it wasn't relaxed. Another termination of this face needn't have one. Such a field tilts a slab's levels, and makes its energy depend on its thickness. So its figures are unreliable, and none is given as a value.", "The remaining notes are on the crystal's structure and ground state.", "Only estimates put some other structures of this formula higher, so one may still be lower. They rest partly on a stored DFT result in the DFT code's r²SCAN+rVV10, shifted by a fit to the scale of the DFT code's r²SCAN, and partly on a structure that a learned potential relaxed, and DFT didn't."], "on_the_method": {"known_error": "None applies, since it gives no value."}}, "run_times": {"this_property": ["The learned potential PET-OMat, first guess at the structure, which DFT may not use (7 atoms): 9 s on 4 vCPUs (AMD EPYC).", "The learned potential PET-OMat, screening and relaxations of candidate slabs, 4 runs (at most 128 atoms): from 32 s (1 face) to 3.1 min (13 faces) on 16 vCPUs, summing to 6.0 min.", "r²SCAN single point, 22 runs: from 17 s (56 atoms, 2 k-points, cell with vacuum) to 2.6 min (42 atoms, 81 k-points, cell with vacuum) on 16 vCPUs (AMD EPYC), summing to 19 min.", "r²SCAN single point, 9 runs: from 19 s (14 atoms, 45 k-points) to 1.7 min (28 atoms, 6 k-points, cell with vacuum) on 4 vCPUs, summing to 7.0 min.", "r²SCAN relaxation in a fixed cell, 8 runs (cell with vacuum): from 31 s (28 atoms, 6 k-points, 5 steps) to 2.2 min (84 atoms, 6 k-points, 6 steps) on 16 vCPUs (AMD EPYC), summing to 9.9 min.", "r²SCAN single point with band energies, 4 runs (cell with vacuum): from 61 s (42 atoms, 8 k-points, bands at 18 k-points) to 3.4 min (84 atoms, 6 k-points, bands at 17 k-points) on 16 vCPUs (AMD EPYC), summing to 9.0 min.", "r²SCAN single point with band energies (7 atoms, 4×4×4 k-mesh, bands at 1 k-point): 19 s on 4 vCPUs (Intel Xeon).", "HSE06 single point with band energies (7 atoms, 4×4×4 k-mesh, bands at 2 k-points): 18 s on 16 vCPUs (AMD EPYC).", "HSE06 single point, 4 runs (cell with vacuum): from 12 min (56 atoms, 2 k-points) to 75 min (56 atoms, 4 k-points) on 16 vCPUs (AMD EPYC), summing to 2.2 h.", "Together these used 48 vCPU-hours.", "These runs were for 7 cuts of its faces together."]}}